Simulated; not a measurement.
{"formula": "Zn3Mn2O7", "space_group": "Cmc2_1", "property": "relaxed structure and formation energy", "method": {"name": "r²SCAN+U (U = 1.7 eV on Mn)", "program": "dft", "known_error": "On oxides and halides with a U in our tests, it missed measured formation enthalpies by 0.03 eV per atom and volumes by 1% on average. Its competing phases and elements may have used any of our builds. Put on one zero, their energies agreed within 0.13 meV per atom in nine of ten, but about one magnetic run in fifty ended in another state."}, "notes": ["A learned potential took the relaxation's first steps, and DFT finished it. No distortion of lower symmetry was looked for, except any that an order of spins or orbitals brings, so the crystal may be unstable against one.", "The hull is built from a list of measured and predicted phases of these elements, in the same method. Most of those were relaxed by a learned potential and then loosely by DFT, which in a few left the potential's cell as it was.", "The energies of the metals with a U, and of O₂, F₂ and Cl₂, each have a shift that is fitted to measured formation enthalpies.", "A label such as Zn1 counts that element's sites, in the structure's order.", "The formation energy is relative to hcp Zn, Mn's fitted energy and O₂'s fitted energy.", "In our tests on oxides, the gap in r²SCAN with a U missed measured ones by 0.5 eV on average, and was about as often too wide as too narrow.", "r²SCAN+U can choose the wrong magnetic order, or give one to a crystal that really has none."], "values": {"formation_energy_eV_per_atom": -1.738, "energy_above_hull_meV_per_atom": 80, "band_gap_eV": 0.94, "gap_is_direct": false, "least_direct_gap_eV": 0.97, "density_g_per_cm3": 6.05, "volume_Å3_per_atom": 9.56, "magnetic_order": "ferromagnetic", "kind_of_order_is_decided_in_this_method": true, "net_moment_μB_per_formula_unit": 6.0, "dimensions_of_bonding": 3, "is_polar": true, "nearest_neighbours_Å": {"Mn–O": 1.88, "Zn–O": 1.98}, "neighbours": {"Zn1": "8 O (4 at 2.01 to 2.09 and 4 at 2.50 to 2.65 Å) [2 more O at 3.16 to 3.19 Å]", "Zn2": "6 O (4 at 1.98 to 2.04 and 2 at 2.37 to 2.42 Å)", "Mn": "6 O at 1.88 to 1.95 Å [MnO₆ octahedron, angles 85 to 95°]", "O1": "2 Mn at 1.95 Å and 2 Zn at 2.01 and 2.09 Å", "O2": "2 Mn at 1.91 and 1.92 Å and 3 Zn (1 at 2.01, 1 at 2.42 and 1 at 2.50 Å)", "O3": "2 Mn at 1.90 and 1.94 Å and 3 Zn (1 at 2.00, 1 at 2.37 and 1 at 2.65 Å)", "O4": "1 Mn at 1.88 Å and 3 Zn (1 at 1.98, 1 at 1.99 and 1 at 2.04 Å)"}, "shortest_distances_of_other_pairs_Å": {"Zn–Mn": 2.83, "Zn–Zn": 3.13, "Mn–Mn": 3.59}, "lowest_mixture_of_other_formulas": [{"formula": "Zn2MnO4", "space_group": "P4_322", "share_of_atoms": 0.729, "formation_energy_eV_per_atom": -1.81, "structure_is_by_analogy": true}, {"formula": "Zn2Mn3O8", "space_group": "Pmn2_1", "share_of_atoms": 0.271, "formation_energy_eV_per_atom": -1.84, "structure_is_by_analogy": true}], "energy_above_that_mixture_meV_per_atom": 80}, "structure": {"cell": {"a": 17.787, "b": 5.039, "c": 5.121}, "sites": [["Zn", "4a", 0, 0.2462, 0], ["Zn", "8b", 0.1976, 0.2408, 0.1025], ["Mn", "8b", 0.1024, 0.2495, 0.545], ["O", "4a", 0, 0.3704, 0.6108], ["O", "8b", 0.0764, 0.0675, 0.2305], ["O", "8b", 0.132, 0.4373, 0.8502], ["O", "8b", 0.202, 0.1371, 0.4875]], "relaxed_in": "r²SCAN+U (U = 1.7 eV on Mn)", "before_relaxation": {"source": "a calculated one from the Materials Project", "space_group": "Cmc2_1", "cell": {"a": 18.092, "b": 5.163, "c": 5.182}, "sites": [["Zn", "4a", 0, 0.25, 0], ["Zn", "8b", 0.1965, 0.2269, 0.0953], ["Mn", "8b", 0.1019, 0.2519, 0.5443], ["O", "4a", 0, 0.3667, 0.6069], ["O", "8b", 0.0772, 0.0697, 0.2269], ["O", "8b", 0.1284, 0.4286, 0.8608], ["O", "8b", 0.2029, 0.1486, 0.4857]]}}, "notes_on_the_results": {"notes": ["Through its 8 O, Zn1 shares faces with 2 Mn, edges with 4 Zn and 4 Mn, and corners with 6 Zn and 2 Mn. Through its 6 O, Zn2 shares a face with 1 Mn, edges with 1 Zn and 2 Mn, and corners with 10 Zn (Zn–O–Zn 104 to 150°) and 2 Mn. Through its 6 O, Mn shares faces with 2 Zn, edges with 4 Zn, and corners with 3 Zn and 5 Mn (Mn–O–Mn 138 to 139°).", "No other structure of this formula was found to lie lower.", "Occupations of the d shells' natural orbitals, out of 1 for each spin, with U = 1.7 eV on Mn: Mn, majority 1.00, 0.99 × 2, 0.51, 0.50 and minority 0.31, 0.30, 0.13, 0.12, 0.11.", "The band gap is indirect, from a point near k = (1, 0.2, 0) to Γ. Both edges of the gap belong to the majority spin. The least direct gap within one spin lies at Γ. Here k is in the reciprocal axes of the conventional cell."]}, "run_times": {"relaxation_and_ground_state": ["The learned potential PET-OMat, first guess at the structure, which DFT may not use (24 atoms): 11 s on 4 vCPUs (AMD EPYC).", "r²SCAN+U single point, 2 runs (24 atoms): 21 s (120 k-points, light settings) and 38 s (48 k-points, spin-polarised) on 4 vCPUs (AMD EPYC).", "r²SCAN+U single point, 24 runs (spin-polarised): from 9 s (24 atoms, 96 k-points, light settings) to 48 s (48 atoms, 96 k-points) on 16 vCPUs (AMD EPYC), summing to 10 min.", "r²SCAN+U relaxation, 2 runs (spin-polarised, 6 steps): 28 s (24 atoms, 72 k-points) and 47 s (48 atoms, 24 k-points) on 16 vCPUs (AMD EPYC).", "r²SCAN+U single point with band energies, 2 runs (24 atoms, 192 k-points, spin-polarised): 24 s (bands at 19 k-points) and 55 s (bands at 135 k-points) on 16 vCPUs (AMD EPYC).", "Together these used 3.5 vCPU-hours."]}}